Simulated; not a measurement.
{"formula": "Pa6CCl15", "space_group": "I4mm", "property": "relaxed structure and formation energy", "method": {"name": "r²SCAN+rVV10", "program": "dft", "known_error": "On compounds of Pa to Cm in our tests, with or without rVV10, it missed over 50 measured formation enthalpies by 0.07 to 0.08 eV per atom and 147 volumes by 2.2% on average. Its competing phases and elements may have used any of our builds. Put on one zero, their energies agreed within 0.13 meV per atom in nine of ten, but about one magnetic run in fifty ended in another state."}, "notes": ["A learned potential took the relaxation's first steps, and DFT finished it. No distortion of lower symmetry was looked for, except any that an order of spins or orbitals brings, so the crystal may be unstable against one.", "The values with spin–orbit coupling rest on a further run, with no atom moved and the spins started along c. All the others leave it out. With Pa to Cm we haven't tested the coupling's effect on the formation energy against measurement, and it can differ much between functionals and between programs.", "The hull is built from a list of measured and predicted phases of these elements, in the same method. Most of those were relaxed by a learned potential and then loosely by DFT, which in a few left the potential's cell as it was.", "In our tests the cohesive energies of Th to Cm missed by up to 1 eV per atom.", "A label such as Pa1 counts that element's sites, in the structure's order.", "Our list of phases has no other structure of this formula, so none was compared.", "Few compounds of Pa have been made, so a missing competing phase is likelier than usual.", "A partly filled 5f shell has several states in r²SCAN, and a calculation can end in one that is up to 0.1 eV per atom above the lowest, with another gap and another ranking of the magnetic orders. An order of the 5f electrons can distort a crystal far more here than it really does: in our tests it strained a cubic one by 3.5%.", "The moments on protactinium are the spins alone, without the orbital moment, which opposes the spin and is usually as large or larger. The real moments on protactinium, and their order, may be quite different, or they may vanish.", "Protactinium has no stable isotope, so this crystal is radioactive.", "With spin–orbit coupling a gap in r²SCAN+rVV10 is usually too narrow, so it needn't be nearer the real one than the gap without.", "r²SCAN+rVV10 can choose the wrong magnetic order, or give one to a crystal that really has none."], "values": {"formation_energy_eV_per_atom": -1.975, "energy_above_hull_meV_per_atom": 77, "cohesive_energy_eV_per_atom": 5.09, "band_gap_eV": 0.55, "gap_is_direct": false, "least_direct_gap_eV": 0.57, "density_g_per_cm3": 5.43, "volume_Å3_per_atom": 26.84, "magnetic_order": "ferrimagnetic", "kind_of_order_is_decided_in_this_method": true, "net_moment_μB_per_formula_unit": 3.0, "formation_energy_with_spin_orbit_eV_per_atom": -1.977, "band_gap_with_spin_orbit_eV": 0.39, "dimensions_of_bonding": 3, "is_polar": true, "nearest_neighbours_Å": {"Pa–C": 2.49, "Pa–Cl": 2.69}, "neighbours": {"Pa1": "1 C at 2.52 Å, 5 Cl (4 at 2.72 and 1 at 2.84 Å) and 4 Pa at 3.44 Å [PaCCl₅ octahedron, angles 83 to 97°]", "Pa2": "1 C at 2.50 Å and 5 Cl (4 at 2.69 and 1 at 2.74 Å) [PaCCl₅ octahedron]", "Pa3": "1 C at 2.49 Å, 5 Cl at 2.70 to 2.79 Å and 3 Pa (1 at 3.44 and 2 at 3.51 Å) [PaCCl₅ octahedron, angles 85 to 98°]", "C": "6 Pa (4 at 2.49, 1 at 2.50 and 1 at 2.52 Å)", "Cl1 and Cl2": "2 Pa at 2.74 to 2.84 Å (180° apart)", "Cl3, Cl4 and Cl5": "2 Pa at 2.69 to 2.73 Å (79 to 84° apart)"}, "lowest_mixture_of_other_formulas": [{"formula": "PaCl3", "space_group": "P6_3/m", "share_of_atoms": 0.818, "formation_energy_eV_per_atom": -2.192, "structure_is_by_analogy": true}, {"formula": "Pa2CCl2", "space_group": "R-3m", "share_of_atoms": 0.114, "formation_energy_eV_per_atom": -1.463, "structure_is_from": "Alexandria"}, {"formula": "PaCCl", "space_group": "C2/m", "share_of_atoms": 0.068, "formation_energy_eV_per_atom": -1.36, "structure_is_by_analogy": true}], "energy_above_that_mixture_meV_per_atom": 77}, "structure": {"cell": {"a": 10.555, "c": 10.601}, "sites": [["Pa", "2a", 0, 0, 0], ["Pa", "2a", 0, 0, 0.4736], ["Pa", "8d", 0.2352, 0, 0.224], ["C", "2a", 0, 0, 0.2382], ["Cl", "2a", 0, 0, 0.7325], ["Cl", "4b", 0, 0.5, 0.2237], ["Cl", "8c", 0.2438, 0.2438, 0.7266], ["Cl", "8d", 0.2547, 0, 0.4808], ["Cl", "8d", 0.2559, 0, 0.9703]], "relaxed_in": "r²SCAN+rVV10", "before_relaxation": {"source": "a calculated one from the Alexandria database", "space_group": "Im-3m", "cell": {"a": 10.723}, "sites": [["Pa", "12e", 0.2319, 0, 0], ["C", "2a", 0, 0, 0], ["Cl", "6b", 0, 0.5, 0.5], ["Cl", "24h", 0, 0.2515, 0.2515]]}}, "notes_on_the_results": {"notes": ["The crystal's relaxation began in space group Im-3m with 22 atoms in the primitive cell, and didn't keep that symmetry.", "Through its 1 C and 5 Cl, each Pa shares edges with 4 Pa, and corners with 2 Pa (Pa–C/Cl–Pa 173 to 180°).", "The formation energy is relative to tetragonal Pa, graphite and Cl₂ molecules.", "The band gap is indirect, from Γ to the zone-boundary point k = (0, 0, 1). Both edges of the gap belong to the majority spin. The least direct gap within one spin lies at the zone-boundary point k = (0, 0, 1). r²SCAN puts the filled 5f levels of protactinium too high and the empty ones too low, so the real gap may be much wider than r²SCAN's, as it was by 1.5 to 2 eV in our tests of three dioxides. Here k is in the reciprocal axes of the conventional cell.", "Spin–orbit coupling changes the gap by at most a third, and on average narrows the direct gaps by under a third of the least one, so the bands are taken not to be inverted by it."]}, "run_times": {"relaxation_and_ground_state": ["The learned potential PET-MAD, first guess at the structure, which DFT may not use (22 atoms): 10 s on 4 vCPUs (AMD EPYC).", "r²SCAN+rVV10 single point, 3 runs (22 atoms): from 21 s (4×4×4 k-mesh, light settings) to 1.7 min (3×3×3 k-mesh, spin-polarised) on 4 vCPUs (Intel Xeon), summing to 2.7 min.", "r²SCAN+rVV10 single point, 12 runs (spin-polarised): from 10 s (22 atoms, 4×4×4 k-mesh, light settings) to 5.6 min (44 atoms, 108 k-points) on 16 vCPUs (Intel Xeon), summing to 16 min.", "r²SCAN+rVV10 relaxation, 11 runs (spin-polarised): from 29 s (22 atoms, 32 k-points, 5 steps) to 5.5 min (44 atoms, 108 k-points, 5 steps) on 16 vCPUs (Intel Xeon), summing to 19 min.", "r²SCAN+rVV10 single point, 5 runs (spin-polarised, light settings): from 66 s (22 atoms, 4×4×4 k-mesh) to 9.9 min (44 atoms, 32 k-points) on 16 vCPUs (Intel Xeon), summing to 17 min.", "r²SCAN+rVV10 single point with band energies, 3 runs (22 atoms, spin-polarised): from 30 s (3×3×3 k-mesh, bands at 15 k-points) to 94 s (6×6×6 k-mesh, bands at 38 k-points) on 16 vCPUs (Intel Xeon), summing to 3.3 min.", "r²SCAN+rVV10+SOC single point with band energies, 2 runs (22 atoms, 3×3×3 k-mesh): 59 s (bands at 15 k-points) and 66 s (with a search for the band edges over many further k-points) on 16 vCPUs (Intel Xeon).", "Together these used 16 vCPU-hours."]}}